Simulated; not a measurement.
{"formula": "Ag4SnSb", "space_group": "P4mm", "property": "Mössbauer parameters", "of": {"nucleus": "119Sn"}, "method": {"name": "r²SCAN", "program": "dft", "known_error": "In our tests its isomer shifts missed 27 measured ones by 0.12 mm/s on average, and its splittings were typically a quarter off, and too large for tin(II)."}, "notes": ["The parameters are for atoms at rest. Velocities are for the γ ray of 23.87 keV. The splitting has the sign of eQVzz, for the excited level's tabulated quadrupole moment Q of −132 mb (Stone, IAEA, INDC(NDS)-0833, 2021).", "The isomer shift is against CaSnO₃ or SnO₂, from the density at the nucleus by a straight line that is fitted to the measured shifts of 27 sites. How well it ranks similar crystals hasn't been tested.", "Spin–orbit coupling is left out, which can move the gradients at and beside Sn and Sb. In our tests it moved some heavy elements' by next to nothing, and Bi's in Bi₂Se₃ by over half."], "values": {"sites": {"Sn": {"isomer_shift_mm_per_s": 2.38, "quadrupole_splitting_mm_per_s": 0.64, "Vzz_1e21_V_per_m2": -7.75, "asymmetry": 0.01, "Vzz_axis": "along c (towards a neighbouring Ag)"}}}, "structure": {"cell": {"a": 4.262, "c": 6.86}, "sites": [["Ag", "1a", 0, 0, 0], ["Ag", "1b", 0.5, 0.5, 0.4223], ["Ag", "2c", 0.5, 0, 0.7087], ["Sn", "1a", 0, 0, 0.408], ["Sb", "1b", 0.5, 0.5, 0.011]], "relaxed_in": "r²SCAN", "starting_structure": "a calculated one from the Alexandria database"}, "ground_state": {"method": "r²SCAN", "program": "dft", "energy_above_hull_meV_per_atom": 69, "magnetic_order": "none"}, "notes_on_the_results": {"notes": ["By Löwdin's projections, Sn's valence shell holds 1.72 s and 2.99 p electrons, of which the p orbital along the axis of Vzz holds 1.08 electrons, and the two across it 0.96 each on average. These counts move charge from anions to cations, so they compare only between sites with like neighbours, and to about 0.03 electron. In our tests an imbalance of under 0.2 electron followed the gradient poorly. In a few test crystals an s electron was worth about +3.6 mm/s of shift, and a p electron −0.4.", "The remaining notes are on the crystal's structure and ground state.", "The crystal's relaxation began in space group Pm with 6 atoms in the primitive cell, and ended within 0.03 Å of the higher symmetry of space group P4mm."]}, "run_times": {"this_property": ["r²SCAN single point with electric field gradients, 2 runs (6 atoms): 26 s (1,452 k-points) and 61 s (3,120 k-points) on 16 vCPUs (AMD EPYC).", "r²SCAN single point (6 atoms, 640 k-points): 45 s on 4 vCPUs (AMD EPYC).", "Together these used 26 vCPU-minutes."]}}